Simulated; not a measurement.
{"title": "Selective deposition: binding and first reactions of MeSO₃H [methanesulfonic acid] on bare Mo(110)", "notation": "A star marks what is bound to the surface.", "series": [{"series": "Selective deposition: MeSO₃H [methanesulfonic acid] on each surface", "what_changes": "the surface"}, {"series": "Selective deposition: each inhibitor on bare Mo(110)", "what_changes": "the inhibitor"}], "method": {"slab": "The slab was cut from the bulk crystal, with 4 atomic layers. The lowest 2 are held at the bulk's places. For this record DFT relaxed all but the 32 held atoms of the slab's 64 (Mo₆₄), in a periodic cell of 10.89 by 10.89 Å at 109° (1.12 nm²) that is 25 Å high.", "dft": "Plane-wave PAW DFT, with a cutoff of 540 eV (around which the plane waves fade out), a 3×3 mesh of k-points centred on Γ, Gaussian smearing of 0.2 eV and a dipole correction. Each gas is one molecule in a box, at the same cutoff. Structures were converged on r²SCAN+rVV10's own forces, to 0.03 eV/Å unless a doubt says otherwise, by our optimiser, in which a learned potential only chooses the next point. Each energy is then a single point with a search for lower electronic states, magnetic ones included. The values in optB88-vdW, rev-vdW-DF2 and RPBE are such single points on r²SCAN+rVV10's structures, and not those methods' own minima or saddles. RPBE has no dispersion term, so can put a state that dispersion binds, as it does a large adsorbed molecule, far too high.", "search_for_poses": "Poses of the whole molecule were proposed by the learned potential PET-MAD-S 1.6.0 and another learned potential, from 240 starts and by brief heating. DFT relaxed 7 of the lowest. The bound state is the lowest that stayed whole, of those and of the reactions' own starts, and a lower one may exist.", "search_for_reactions": "The sorts of reaction were chosen by rule, from the molecule's groups and the face's sites. Each was searched with the potential PET-MAD (PET-MAD-S 1.6, learned from r²SCAN without spin), with D3(BJ) added, from many docked starts at a few sites of each kind and from the lowest poses, by climbing from half-made bonds and by driving them. DFT followed the likeliest paths of the likeliest sorts, going by their tops and by how firmly their products are held. A product is its own path's, and a lower one may lie at another site. No barrier was searched for between the gas, the bound state and a path's own start. A lower path, or another reaction altogether, may exist.", "states": "All of these are r²SCAN+rVV10's, unless a key names another method. An atom's number is its place in the cell, and a bonded neighbour is any atom within about 1.3 times the sum of the covalent radii, which at a saddle can be a mere contact. Energies count from the surface before the step, with any arriving gas far away. An imaginary wavenumber is from DFT's curvature along a direction that the optimiser's model gave, so its size is a lower limit. Where a molecule has no bound empty level, its LUMO is a state of its box. A d band's centre is taken from 10 eV below the Fermi level to 5 eV above. The dipole is the whole cell's, and is positive where its positive end is on top. Positions are those of the molecule and the atoms that hold it, with the vacuum along +z."}, "known_errors": ["This method's transition states missed our check against measurements: r²SCAN+rVV10 put 18 of 19, mostly of small molecules on silicon and metals, lower against the gas than experiments do, and was off by 0.38 eV on average (76% of their mean size, or 3.7 decades in a rate at 250 °C), and rev-vdW-DF2 by 0.30 eV (59%). A second check judged r²SCAN+rVV10's mean errors by pass marks that we fixed beforehand. Its measurements are mostly of small molecules, and its desorptions mostly of weakly bound ones, near 200 K. The 55 free-energy barriers to desorption from metals were 22% off, mostly too high, which passes, but is no better than guessing one value for all (rev-vdW-DF2 was 30% off, mostly too low, and misses). Without Au and Ag r²SCAN+rVV10's error is 32%, which would miss. The 31 on bare oxides and graphite were 18% off, which passes (rev-vdW-DF2 was 29% off, and misses). The 20 prefactors of desorption were 1.5 decades off, mostly too high, which only just passes, but is no better than guessing one value for all. The 16 free-energy barriers to a first reaction on metals were 26% off, mostly too low, which misses (rev-vdW-DF2 was 26% off, mostly too low, and misses). The 14 free-energy barriers to a layer's decomposition on metals were 51% off, mostly too high, which misses, and is no better than guessing one value for all (rev-vdW-DF2 was 50% off, and misses). The worst was four times too high, in a perfect layer that left its fragments no free site, and 3 more layers gave no value. The 10 chances that a precursor reacts at a collision were 4.2 decades off, too high in 8, which misses, and is no better than guessing one value for all (rev-vdW-DF2 was 4.0 decades off, too high in 8, and misses). About half of those references are our estimates from the dose that saturates a face, whereas the calculation is for its best site. The 12 chances that H₂ or CH₄ reacts at a collision with a metal were 1.6 decades off, too high in 12, which passes (rev-vdW-DF2 was 1.0 decades off, too high in 10, and passes). The 43 full layers' densities were 27% off, which misses. On metals the outcome was right for 42 of 43 molecules that react on heating, and 18 of 27 that leave whole, which misses. Another 5 of its slowest cases hadn't ended. No rate was checked for a precursor of Mo, Ru or Hf, on a native oxide, or for any precursor on a layer.", "In r²SCAN+rVV10, 39 bound states moved by 0.02 eV on average (1% of the binding), and by 0.2 eV at most. The tops of 34 fastest reactions moved by 0.11 eV (11% of the barrier): four were lower by 0.1 to 0.5 eV, and three were higher, the worst by 0.8 and 1.2 eV. Once a slower reaction's top fell by 0.5 eV, which made it the fastest. Both searches share their potentials and their rules for sites, so they can miss the same path.", "Outside the rates, energies are electronic ones, extrapolated to no smearing, with no zero-point, thermal or entropy terms and no spin–orbit coupling. They hold for this slab and coverage, and the slab's size wasn't varied for this case.", "The face is one ideal slab, without steps, defects or impurities other than any that its description names, and it carries one such molecule in each cell.", "These are calculated steps on ideal slabs, and no forecast of whether or where a film grows, even where the methods agree. A rule that we built on such steps called 22 of 50 published cases of selective deposition rightly (44%), where always saying “no selectivity” gets 25."], "doubts": ["Some of these results are doubtful; see the notes after them."], "binding": {"value": {"quantity": "adsorption energy, which is negative where it binds. With its sign turned it's the barrier to desorption, if none lies in the way of adsorption", "eV": {"r²SCAN+rVV10": -1.19, "optB88-vdW": -1.03, "rev-vdW-DF2": -0.99, "RPBE": -0.01}, "agreement": "The slab's 3 methods with dispersion agree on the sign, and span 0.20 eV, or 17% of r²SCAN+rVV10's value."}, "relaxed_poses_above_the_lowest_in_r²SCAN+rVV10_eV": "0.00 (it reacted), 0.10 (it reacted), 0.17 (it reacted), 0.74 (it reacted), 2.75, 2.82, 2.89. These are the relaxations' own energies, before any search for a lower magnetic state.", "held_by": "2 bonds between its O and the face's Mo", "shortest_distances_Å": {"its O to the face's Mo": 2.32}, "its_most_stretched_bond": "O–H, by 7%", "states": {"the surface alone": {"bonded_neighbours_Å": {"Mo49": "10 Mo at 2.65 to 3.15", "Mo64": "10 Mo at 2.65 to 3.15"}, "bader_charges_e": {"Mo49": -0.07, "Mo64": -0.07}, "work_function_eV": 4.74, "d_band_centres_from_the_fermi_level_eV": {"Mo49": -0.34, "Mo64": -0.34}, "dipole_e_Å": 0.08}, "the free molecule": {"bonded_neighbours_Å": {"S66": "O67 1.42, O68 1.43, O69 1.61, C65 1.77", "O67": "S66 1.42", "O68": "S66 1.43"}, "bader_charges_e": {"S66": 3.29, "O67": -1.37, "O68": -1.38}, "homo_lumo_gap_eV": {"r²SCAN+rVV10": 7.47}}, "the bound molecule": {"bonded_neighbours_Å": {"Mo49": "O68 2.35, 10 Mo at 2.71 to 3.17", "Mo64": "O67 2.32, 10 Mo at 2.70 to 3.15", "S66": "O68 1.46, O67 1.46, O69 1.55, C65 1.75", "O67": "S66 1.46, Mo64 2.32", "O68": "S66 1.46, Mo49 2.35"}, "bader_charges_e": {"Mo49": 0.14, "Mo64": 0.14, "S66": 3.25, "O67": -1.4, "O68": -1.4, "sum over the atoms from the gas": -0.18}, "work_function_eV": 3.3, "dipole_e_Å": 0.96}}, "vibrations": {"method": "r²SCAN+rVV10, harmonic, with imaginary wavenumbers written as negative", "moving_atoms": "CH4O3S", "zero_point_energy_less_the_reactants_eV": -0.05, "wavenumbers_per_cm": [3174, 3161, 3054, 2350, 1445, 1441, 1345, 1208, 1117, 1047, 986, 977, 888, 740, 583, 490, 458, 453, 356, 313, 207, 155, 140, 91, 68, 57, 34]}, "positions_Å": "Mo49 3.63 5.11 12.68; Mo64 1.82 2.56 12.66; C65 2.55 3.88 17.24; S66 2.91 3.54 15.56; O67 1.70 3.03 14.93; O68 3.48 4.76 15.00; O69 3.95 2.41 15.70; H70 2.14 2.97 17.69; H71 1.82 4.69 17.24; H72 3.47 4.18 17.73; H73 3.98 1.84 14.83"}, "reactions": [{"sort": "scission of its O–H bond", "equation": "MeSO₃H → O₃SMe* + H*, by O–H scission", "reacting_bonds": {"where_the_path's_search_began": "with the molecule's H brought to a Mo atom bonded to ten Mo, and its O to a Mo atom bonded to ten Mo", "bonds_to_break": ["O69–H73"], "pairs_that_the_search_drew_together": ["H73–Mo64", "O68–Mo52"]}, "outcome": "No barrier was found along this path. DFT followed it downhill to the reacted state. It starts 0.36 eV below the reactants apart, with the gas's nearest atom 3.5 Å from one of the surface's. The product has a lower form, which a learned potential found and DFT relaxed, and the way to it wasn't calculated. The reaction energy is that form's.", "values": [{"quantity": "reaction energy with all the products on the surface, from the reactants apart", "eV": {"r²SCAN+rVV10": -3.54, "optB88-vdW": -3.23, "rev-vdW-DF2": -3.16, "RPBE": -2.0}, "agreement": "The slab's 3 methods with dispersion agree on the sign, and span 0.38 eV, or 11% of r²SCAN+rVV10's value. RPBE, without dispersion, has the same sign as r²SCAN+rVV10."}], "states": [{"state": "the path's start", "is": "no minimum, but the point from which DFT's free relaxation began, as the potential's search placed it", "energy_eV": -0.36, "lengths_Å": {"O69–H73": 0.97, "H73–Mo64": 3.49, "O68–Mo52": 3.96}}, {"state": "the path's end", "is": "a minimum", "energy_eV": -3.2, "lengths_Å": {"O69–H73": 3.15, "H73–Mo64": 2.04, "O68–Mo52": 2.17}, "bonded_neighbours_Å": {"Mo52": "O68 2.17, 10 Mo at 2.65 to 3.17", "Mo64": "H73 2.04, 10 Mo at 2.65 to 3.24", "O68": "S66 1.49, Mo52 2.17", "O69": "S66 1.42", "H73": "Mo61 1.92, Mo49 2.03, Mo64 2.04"}, "bader_charges_e": {"Mo52": 0.26, "Mo64": 0.11, "O68": -1.4, "O69": -1.36, "H73": -0.48, "sum over the atoms from the gas": -1.24}, "work_function_eV": 4.35, "dipole_e_Å": 0.3, "other_bonds_since_the_reactants": "Mo49–O67, Mo49–H73, Mo53–O67 and Mo61–H73 formed"}, {"state": "the settled product", "bonded_neighbours_Å": {"Mo52": "O68 2.23, 10 Mo at 2.70 to 3.17", "Mo64": "H73 2.04, 10 Mo at 2.62 to 3.18", "O68": "S66 1.48, Mo52 2.23", "O69": "S66 1.47, Mo49 2.23", "H73": "Mo60 1.92, Mo59 2.03, Mo64 2.04"}, "bader_charges_e": {"Mo52": 0.2, "Mo64": 0.1, "O68": -1.39, "O69": -1.4, "H73": -0.5}, "work_function_eV": 3.59, "dipole_e_Å": 0.77}], "positions_Å": {"the settled product": "Mo49 3.56 5.17 12.65; Mo52 4.54 2.55 12.67; Mo53 6.37 5.13 12.66; Mo59 0.02 -0.01 12.62; Mo60 -0.93 2.58 12.60; Mo64 1.82 2.52 12.58; C65 4.92 4.22 17.04; S66 4.89 4.24 15.29; O67 6.17 4.86 14.86; O68 4.76 2.83 14.87; O69 3.73 5.05 14.88; H70 5.01 5.25 17.38; H71 5.78 3.63 17.35; H72 3.99 3.78 17.38; H73 0.35 1.67 13.71"}}], "other_sorts_that_were_searched": [{"sort": "scission of one of its C–H bonds", "equation": "MeSO₃H → CH₃O₃S* + H*, by C–H scission", "outcome": "The potential ranked it behind those above, so DFT didn't follow it."}, {"sort": "scission of its C–S bond", "equation": "MeSO₃H → HO₃S* + CH₃*", "outcome": "The potential ranked it behind those above, so DFT didn't follow it."}], "rates": {"about": "Rates are by transition-state theory, from each named method's energies on r²SCAN+rVV10's structures, with a value for each temperature. The spread is the range of the methods' logarithms. rev-vdW-DF2 and optB88-vdW are close kin, so their agreement shows little. Gases are ideal, with their translation, rigid rotation, symmetry number and spin. Calculated vibrations are r²SCAN+rVV10's harmonic ones, of the whole molecule and of the surface's light atoms that it engages. A small imaginary one counts as real, and any under 50 cm⁻¹ is raised to that. Every site is taken to cover 0.2 nm², to match the calculated one, to ignore its neighbours and to trap each molecule that strikes it while it's empty. Desorption follows from that by detailed balance. “At once” marks a constant over kT/h, about 10¹³ s⁻¹, where this theory fails and no spread is given. A reaction's rate is how fast an unreacted site is converted for good, if that were its only reaction. A product can fall back until its by-product leaves, or until a further step uses it up, which is assumed to take a second. Only the time that a site spends unreacted is counted, so a rate can exceed that step's. A reaction with no barrier, whose product lies below the bound molecule, is taken straight from the gas, with no wait as that molecule, so its rate is an upper limit. An H atom that splits off an arriving molecule on a metal is assumed not to return. The rate includes the wait for a molecule, so it can't exceed the collisions, and methods that all reach that limit may still differ on the barrier. Tunnelling, other conformers and a weakly bound molecule's free gliding are left out, so the spread isn't the whole error. These are single steps on an ideal face, and not rates of growth.", "celsius": [150, 250, 350, 450], "gas_pressure_Pa": 10, "log10_collisions_with_a_site_per_second": [4.4, 4.4, 4.3, 4.3], "the_whole_molecule": {"vibrations": "calculated", "entropy_of_adsorption_J_per_mol_K_at_250_C_and_1_bar": -175, "desorption": {"log10_prefactor_per_second_at_250_C": 17.3, "arrhenius_activation_energy_eV_at_250_C": {"r²SCAN+rVV10": 1.17, "rev-vdW-DF2": 0.97, "optB88-vdW": 1.01}, "log10_rate_constant_per_second": {"r²SCAN+rVV10": [3.3, 6.0, 7.8, 9.1], "rev-vdW-DF2": [5.7, 7.9, 9.4, 10.5], "optB88-vdW": [5.2, 7.5, 9.1, 10.2], "spread": [2.4, 1.9, 1.6, 1.4]}}, "log10_share_of_sites_taken_if_it_did_not_react": {"r²SCAN+rVV10": [0.0, -1.6, -3.5, -4.8], "rev-vdW-DF2": [-1.3, -3.6, -5.1, -6.2], "optB88-vdW": [-0.9, -3.2, -4.8, -5.9], "spread": [1.3, 2.0, 1.6, 1.4]}}, "reactions": [{"equation": "MeSO₃H → O₃SMe* + H*, by O–H scission", "note": "No barrier was found on the path to its product, so its rate is an upper limit.", "vibrations": "calculated", "log10_chance_that_a_colliding_molecule_reacts_before_it_leaves": {"r²SCAN+rVV10": [0.0, 0.0, 0.0, 0.0], "rev-vdW-DF2": [0.0, 0.0, 0.0, 0.0], "optB88-vdW": [0.0, 0.0, 0.0, 0.0], "spread": [0.0, 0.0, 0.0, 0.0]}, "log10_rate_per_site_per_second": {"r²SCAN+rVV10": [4.4, 4.4, 4.3, 4.3], "rev-vdW-DF2": [4.4, 4.4, 4.3, 4.3], "optB88-vdW": [4.4, 4.4, 4.3, 4.3], "spread": [0.0, 0.0, 0.0, 0.0]}}]}, "notes_on_the_results": {"doubts": ["The search for poses also met a reacted state (MeSO₃H → CH₄SO₂* + O*) at about -3.9 eV in r²SCAN+rVV10, below the bound molecule and every product on the surface that is given. No path to it is given, so the molecule may be held more firmly than these values and rates suggest."]}, "run_times": ["placing of the adsorbate's starts, by geometry alone: 2 s on 4 vCPUs (Intel Xeon).", "relaxations with a learned potential, and not DFT, 2 runs (73 atoms): 3 to 39 s each on one shared H100.", "anneals by molecular dynamics, and relaxations with a learned potential, and not DFT, 2 runs (73 atoms): 23 to 43 s each on one shared H100.", "search for poses with the learned potential PET-MAD-S 1.6.0 and D3 (73 atoms): 630 s on 16 vCPUs (Intel Xeon).", "r²SCAN+rVV10 relaxation, with the learned potential PET-MAD choosing the steps, 9 runs (64 to 73 atoms): 103 to 635 s each on 16 vCPUs (AMD EPYC).", "r²SCAN+rVV10 single point, with a search for lower electronic states, 5 runs (64 to 73 atoms): 540 to 821 s each on 16 vCPUs (AMD EPYC).", "r²SCAN+rVV10 relaxation of a molecule in the DFT code, with the learned potential PET-MAD choosing the steps (9 atoms): 20 s on 8 vCPUs (AMD EPYC).", "r²SCAN+rVV10 single point of a molecule in the DFT code, with a search for lower electronic states (9 atoms): 21 s on 8 vCPUs (AMD EPYC).", "search for the step's paths with the learned potential PET-MAD and D3(BJ), 3 runs (73 atoms): 1,224 to 5,263 s each on 16 vCPUs (AMD EPYC, Intel Xeon).", "r²SCAN+rVV10 search for saddles and their ends in the DFT code, with the learned potential PET-MAD choosing the steps (73 atoms): 1,398 s on 16 vCPUs (AMD EPYC).", "rev-vdW-DF2 single point, with a search for lower electronic states, 4 runs (64 to 73 atoms): 249 to 555 s each on 16 vCPUs (AMD EPYC, Intel Xeon).", "optB88-vdW single point, with a search for lower electronic states, 4 runs (64 to 73 atoms): 317 to 464 s each on 16 vCPUs (AMD EPYC).", "RPBE single point, with a search for lower electronic states, 4 runs (64 to 73 atoms): 319 to 441 s each on 16 vCPUs (AMD EPYC).", "rev-vdW-DF2 single point of a molecule in the DFT code, with a search for lower electronic states (9 atoms): 22 s on 8 vCPUs (AMD EPYC).", "optB88-vdW single point of a molecule in the DFT code, with a search for lower electronic states (9 atoms): 17 s on 8 vCPUs (AMD EPYC).", "RPBE single point of a molecule in the DFT code, with a search for lower electronic states (9 atoms): 16 s on 8 vCPUs (AMD EPYC).", "r²SCAN+rVV10 force constants by finite differences in the DFT code, 2 runs (73 atoms): 2,878 to 3,519 s each on 16 vCPUs (AMD EPYC).", "r²SCAN+rVV10 force constants by finite differences in the DFT code (9 atoms): 201 s on 8 vCPUs (AMD EPYC)."]}